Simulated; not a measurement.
{"series": "La on In in InGaZnO₄", "what_changes": "the dopant's concentration, and with it the shape of its ordered array", "about": "These values are gathered from the members' own records, and the series may have further members that aren't given here. A pair of members is compared in the methods that have both. The methods disagree on it if two put it in opposite orders, each by more than any stated margin, and it's otherwise too close to tell if one is within that margin. Signs are counted likewise. A percentage is null where the mean size is within the margin. Agreement between methods doesn't show that they're right.", "quantities": [{"quantity": "free electrons for each dopant, with holes negative", "methods_and_checks": ["Plane-wave PAW calculations in VASP 6.6.1 (our patched build) of ordered supercells with the undoped lattice, on r²SCAN's structures (with rVV10 in a layered host), with no spin–orbit coupling. Our own script unfolds their bands onto the host's."], "members": [{"member": "6.25% of the In sites (7.7×10²⁰ cm⁻³)", "r²SCAN": 0.0, "TASK": 0.0, "LAK": 0.0}, {"member": "11.1% of the In sites (1.4×10²¹ cm⁻³)", "HSE06": 0.0, "r²SCAN": 0.0, "TASK": 0.0, "LAK": 0.0}, {"member": "25% of the In sites (3.1×10²¹ cm⁻³)", "HSE06": 0.0, "r²SCAN": 0.0, "TASK": 0.0, "LAK": 0.0}], "agreement": {"margin": 0.15, "all methods": {"on_each_member's_sign": {"agree": 0, "disagree": 0, "too_close_to_tell": 3}, "on_each_pair's_order": {"agree": 0, "disagree": 0, "too_close_to_tell": 3}}, "TASK against r²SCAN": {"on_each_member's_sign": {"agree": 0, "disagree": 0, "too_close_to_tell": 3}, "on_each_pair's_order": {"agree": 0, "disagree": 0, "too_close_to_tell": 3}, "mean_difference": 0.0, "mean_absolute_difference_as_percent_of_the_mean_size": null, "mean_absolute_difference_in_changes_between_members_as_percent_of_their_mean_size": null}, "LAK against r²SCAN": {"on_each_member's_sign": {"agree": 0, "disagree": 0, "too_close_to_tell": 3}, "on_each_pair's_order": {"agree": 0, "disagree": 0, "too_close_to_tell": 3}, "mean_difference": 0.0, "mean_absolute_difference_as_percent_of_the_mean_size": null, "mean_absolute_difference_in_changes_between_members_as_percent_of_their_mean_size": null}, "HSE06 against r²SCAN": {"on_each_member's_sign": {"agree": 0, "disagree": 0, "too_close_to_tell": 2}, "on_each_pair's_order": {"agree": 0, "disagree": 0, "too_close_to_tell": 1}, "mean_difference": 0.0, "mean_absolute_difference_as_percent_of_the_mean_size": null, "mean_absolute_difference_in_changes_between_members_as_percent_of_their_mean_size": null}}}, {"quantity": "the gap between the cell's own filled and empty bands, at the undoped lattice, in eV", "methods_and_checks": ["Plane-wave PAW calculations in VASP 6.6.1 (our patched build) of ordered supercells with the undoped lattice, on r²SCAN's structures (with rVV10 in a layered host), with no spin–orbit coupling. Our own script unfolds their bands onto the host's. It's over the k-points that were run, and counts the dopant's own bands. It's negative where they overlap, and isn't given where the carriers are clearly free or a band is partly filled. "], "members": [{"member": "6.25% of the In sites (7.7×10²⁰ cm⁻³)", "r²SCAN": 1.833, "TASK": 2.75, "LAK": 2.066}, {"member": "11.1% of the In sites (1.4×10²¹ cm⁻³)", "HSE06": 3.152, "r²SCAN": 1.906, "TASK": 2.824, "LAK": 2.141}, {"member": "25% of the In sites (3.1×10²¹ cm⁻³)", "HSE06": 3.328, "r²SCAN": 2.073, "TASK": 2.989, "LAK": 2.313}], "agreement": {"margin": 0.01, "all methods": {"on_each_member's_sign": {"agree": 3, "disagree": 0}, "on_each_pair's_order": {"agree": 3, "disagree": 0}}, "TASK against r²SCAN": {"on_each_member's_sign": {"agree": 3, "disagree": 0}, "on_each_pair's_order": {"agree": 3, "disagree": 0}, "mean_difference": 0.917, "mean_absolute_difference_as_percent_of_the_mean_size": 47.3, "mean_absolute_difference_in_changes_between_members_as_percent_of_their_mean_size": 0.8}, "LAK against r²SCAN": {"on_each_member's_sign": {"agree": 3, "disagree": 0}, "on_each_pair's_order": {"agree": 3, "disagree": 0}, "mean_difference": 0.236, "mean_absolute_difference_as_percent_of_the_mean_size": 12.2, "mean_absolute_difference_in_changes_between_members_as_percent_of_their_mean_size": 2.9}, "HSE06 against r²SCAN": {"on_each_member's_sign": {"agree": 2, "disagree": 0}, "on_each_pair's_order": {"agree": 1, "disagree": 0}, "mean_difference": 1.25, "mean_absolute_difference_as_percent_of_the_mean_size": 62.9, "mean_absolute_difference_in_changes_between_members_as_percent_of_their_mean_size": 5.4}}}, {"quantity": "the change in the gap between the host's band edges, at the undoped lattice, in eV", "methods_and_checks": ["Plane-wave PAW calculations in VASP 6.6.1 (our patched build) of ordered supercells with the undoped lattice, on r²SCAN's structures (with rVV10 in a layered host), with no spin–orbit coupling. Our own script unfolds their bands onto the host's. None of these functionals has the carriers' dynamical screening, which narrows a real doped crystal's gap, and only the hybrid has part of their exchange. The gap's narrowing by carriers missed our check: for Si in β-Ga₂O₃ and Zn in GaAs, HSE06 gave only about 12% of that inferred from measurements, and the meta-GGAs about 5%. For 11 isovalent dopants in tetrahedral hosts and In₂O₃, HSE06's change of gap, with the lattice free, always had the measured sign, and a median error of 0.02 eV, or 18% (15 to 34% in the meta-GGAs). It missed our check on the differences between one host's dopants. The array's shape matters. For 147 dopants in two shapes of cell, scaled to one concentration, r²SCAN's change of gap differed by a median of 0.012 eV (28% of it), and for one in ten by over 0.04 eV, or more than its own size. The edges are the host's own, at 0.33 of the way from Γ to Z and at Γ, and each is the mean of any states that the dopant splits, at one k-point of the cell. Its own states, a split-off one or another valley may lie further into the gap."], "members": [{"member": "6.25% of the In sites (7.7×10²⁰ cm⁻³)", "r²SCAN": 0.087, "TASK": 0.079, "LAK": 0.088}, {"member": "11.1% of the In sites (1.4×10²¹ cm⁻³)", "HSE06": 0.158, "r²SCAN": 0.159, "TASK": 0.153, "LAK": 0.161}, {"member": "25% of the In sites (3.1×10²¹ cm⁻³)", "HSE06": 0.333, "r²SCAN": 0.326, "TASK": 0.321, "LAK": 0.333}], "agreement": {"margin": 0.01, "all methods": {"on_each_member's_sign": {"agree": 3, "disagree": 0}, "on_each_pair's_order": {"agree": 3, "disagree": 0}}, "TASK against r²SCAN": {"on_each_member's_sign": {"agree": 3, "disagree": 0}, "on_each_pair's_order": {"agree": 3, "disagree": 0}, "mean_difference": -0.00633, "mean_absolute_difference_as_percent_of_the_mean_size": 3.3, "mean_absolute_difference_in_changes_between_members_as_percent_of_their_mean_size": 1.3}, "LAK against r²SCAN": {"on_each_member's_sign": {"agree": 3, "disagree": 0}, "on_each_pair's_order": {"agree": 3, "disagree": 0}, "mean_difference": 0.00333, "mean_absolute_difference_as_percent_of_the_mean_size": 1.7, "mean_absolute_difference_in_changes_between_members_as_percent_of_their_mean_size": 2.5}, "HSE06 against r²SCAN": {"on_each_member's_sign": {"agree": 2, "disagree": 0}, "on_each_pair's_order": {"agree": 1, "disagree": 0}, "mean_difference": 0.003, "mean_absolute_difference_as_percent_of_the_mean_size": 1.6, "mean_absolute_difference_in_changes_between_members_as_percent_of_their_mean_size": 4.8}}}, {"quantity": "the change in the gap once the lattice is free, in eV", "methods_and_checks": ["Plane-wave PAW calculations in VASP 6.6.1 (our patched build) of ordered supercells with the undoped lattice, on r²SCAN's structures (with rVV10 in a layered host), with no spin–orbit coupling. Our own script unfolds their bands onto the host's. None of these functionals has the carriers' dynamical screening, which narrows a real doped crystal's gap, and only the hybrid has part of their exchange. The gap's narrowing by carriers missed our check: for Si in β-Ga₂O₃ and Zn in GaAs, HSE06 gave only about 12% of that inferred from measurements, and the meta-GGAs about 5%. For 11 isovalent dopants in tetrahedral hosts and In₂O₃, HSE06's change of gap, with the lattice free, always had the measured sign, and a median error of 0.02 eV, or 18% (15 to 34% in the meta-GGAs). It missed our check on the differences between one host's dopants. The array's shape matters. For 147 dopants in two shapes of cell, scaled to one concentration, r²SCAN's change of gap differed by a median of 0.012 eV (28% of it), and for one in ten by over 0.04 eV, or more than its own size. The edges are the host's own, at 0.33 of the way from Γ to Z and at Γ, and each is the mean of any states that the dopant splits, at one k-point of the cell. Its own states, a split-off one or another valley may lie further into the gap. To that is added the undoped host's change of gap, in r²SCAN, under the strain that would free the doped cell."], "members": [{"member": "6.25% of the In sites (7.7×10²⁰ cm⁻³)", "r²SCAN": 0.066, "TASK": 0.058, "LAK": 0.067}, {"member": "11.1% of the In sites (1.4×10²¹ cm⁻³)", "HSE06": 0.121, "r²SCAN": 0.121, "TASK": 0.116, "LAK": 0.124}, {"member": "25% of the In sites (3.1×10²¹ cm⁻³)", "HSE06": 0.246, "r²SCAN": 0.239, "TASK": 0.234, "LAK": 0.245}], "agreement": {"margin": 0.01, "all methods": {"on_each_member's_sign": {"agree": 3, "disagree": 0}, "on_each_pair's_order": {"agree": 3, "disagree": 0}}, "TASK against r²SCAN": {"on_each_member's_sign": {"agree": 3, "disagree": 0}, "on_each_pair's_order": {"agree": 3, "disagree": 0}, "mean_difference": -0.006, "mean_absolute_difference_as_percent_of_the_mean_size": 4.2, "mean_absolute_difference_in_changes_between_members_as_percent_of_their_mean_size": 1.7}, "LAK against r²SCAN": {"on_each_member's_sign": {"agree": 3, "disagree": 0}, "on_each_pair's_order": {"agree": 3, "disagree": 0}, "mean_difference": 0.00333, "mean_absolute_difference_as_percent_of_the_mean_size": 2.3, "mean_absolute_difference_in_changes_between_members_as_percent_of_their_mean_size": 2.9}, "HSE06 against r²SCAN": {"on_each_member's_sign": {"agree": 2, "disagree": 0}, "on_each_pair's_order": {"agree": 1, "disagree": 0}, "mean_difference": 0.0035, "mean_absolute_difference_as_percent_of_the_mean_size": 1.9, "mean_absolute_difference_in_changes_between_members_as_percent_of_their_mean_size": 5.9}}}, {"quantity": "the lattice's mean linear strain over the dopants' density, in Å³", "methods_and_checks": ["r²SCAN in VASP 6.6.1 (our patched build): the stress of an ordered supercell, relaxed at the undoped lattice, over the host's stiffness. Against measured lattices, for 17 dopants in Si, Ge, diamond, GaAs, GaSb and two oxides, the median error in the strain over the dopants' density was 0.25 Å³, or 9%, with every sign right, which passed our check. In those oxides, Nb's in SrTiO₃ was 1% too large, and Sn's in In₂O₃ 37% too small. It has no layered host."], "members": [{"member": "6.25% of the In sites (7.7×10²⁰ cm⁻³)", "r²SCAN": 3.49}, {"member": "11.1% of the In sites (1.4×10²¹ cm⁻³)", "r²SCAN": 3.52}, {"member": "25% of the In sites (3.1×10²¹ cm⁻³)", "r²SCAN": 3.64}]}]}